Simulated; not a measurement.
{"formula": "Na3LiTeO5", "space_group": "P-1", "property": "spin–orbit splittings at the band edges", "method": {"name": "r²SCAN with spin–orbit coupling", "program": "dft", "known_error": "In our tests on 11 semiconductors with no atom heavier than tellurium, r²SCAN's split-off energies were typically 5% under the measured ones (in Carrier and Wei, arXiv:cond-mat/0403409), while its gaps are usually too narrow, and its spin splittings have had only one test against measurement (Sakano et al., arXiv:1205.3005)."}, "notes": ["The bands, and so the gap, were made self-consistent with spin–orbit coupling, with no atom moved.", "The crystal has an inversion, which with time reversal keeps every level twofold, so no band's spins are split.", "Coordinates of k are in the reciprocal axes of the conventional cell.", "The remaining notes are on the crystal's structure and ground state.", "The gap in r²SCAN is typically 20 to 30% too narrow, by our tests."], "structure": {"cell": {"a": 5.651, "b": 6.022, "c": 7.687, "alpha": 76.41, "beta": 70.7, "gamma": 73.53}, "sites": [["Na", "2i", 0.0215, 0.2417, 0.4888], ["Na", "2i", 0.1878, 0.0529, 0.1101], ["Na", "2i", 0.2023, 0.5605, 0.0821], ["Li", "2i", 0.3741, 0.8696, 0.6565], ["Te", "2i", 0.3964, 0.3427, 0.6979], ["O", "2i", 0.1424, 0.1616, 0.7713], ["O", "2i", 0.1479, 0.6218, 0.7696], ["O", "2i", 0.3477, 0.4451, 0.4326], ["O", "2i", 0.348, 0.9213, 0.3951], ["O", "2i", 0.4843, 0.276, 0.922]], "relaxed_in": "r²SCAN", "starting_structure": "a calculated one from the Open Quantum Materials Database"}, "values": {"r²SCAN_gap_without_the_coupling_eV": 3.17, "r²SCAN_gap_with_the_coupling_eV": 3.18, "valence_top_at": "zone-boundary point k = (0.5, 0, 0.5)", "conduction_bottom_at": "Γ", "valence_spin_splitting_meV": 0, "valence_spin_splitting_coefficient_α_eV_Å": 0, "conduction_spin_splitting_meV": 0, "conduction_spin_splitting_coefficient_α_eV_Å": 0}, "ground_state": {"method": "r²SCAN", "program": "dft", "energy_above_hull_meV_per_atom": 0, "magnetic_order": "none"}, "notes_on_the_results": {"notes": ["Without the coupling, neither edge is a threefold level that lies clear of the other bands, so no split-off energy is given."]}, "run_times": {"this_property": ["r²SCAN+SOC single point with band energies (20 atoms, 48 k-points, with a search for the band edges over many further k-points): 30 s on 16 vCPUs (Intel Xeon)."]}}